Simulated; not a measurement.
{"formula": "MnNi2Ge3", "space_group": "Cmmm", "property": "magnetic ordering temperature, exchange couplings and magnons", "method": {"name": "r²SCAN linear response, with a classical Monte Carlo", "program": "The DFT code and UppASD 6.0.2"}, "notes": ["The spins are turned slightly, with all the electrons free to relax, and the energy is mapped on E = −Σ J e·e over pairs of unit vectors, so a positive J favours parallel spins.", "The Curie–Weiss temperature is much rougher than an ordering temperature, and can have the wrong sign where couplings compete.", "A coupling's neighbours are the number of such pairs that an atom of its first site has, on average.", "An element's sites are numbered as they come in the structure.", "The remaining notes are on the crystal's structure and ground state.", "r²SCAN can give a metal moments that are too large, or that the real one lacks, and can choose the wrong order."], "caution": "Some of these results are doubtful; see the notes after them.", "structure": {"cell": {"a": 4.981, "b": 8.961, "c": 3.932}, "sites": [["Mn", "2a", 0, 0, 0], ["Ni", "4e", 0.25, 0.25, 0], ["Ge", "2b", 0.5, 0, 0], ["Ge", "4j", 0, 0.1738, 0.5]], "relaxed_in": "r²SCAN", "starting_structure": "a calculated one from the Open Quantum Materials Database"}, "values": {"neel_temperature_K": 732, "mean_field_temperature_K": 973, "curie_weiss_temperature_K": -243, "model_keeps_the_order": true, "magnon_bandwidth_meV": 270, "mean_spins_with_what_they_induce_μB": {"Mn": 2.64}, "chief_couplings": [{"pair": "Mn–Mn", "distance_Å": 3.93, "neighbours": 2, "spins": "parallel", "J_meV": 32.6}, {"pair": "Mn–Mn", "distance_Å": 4.98, "neighbours": 2, "spins": "parallel", "J_meV": 17.4}, {"pair": "Mn–Mn", "distance_Å": 5.13, "neighbours": 4, "spins": "opposed", "J_meV": -20.5}, {"pair": "Mn–Mn", "distance_Å": 6.46, "neighbours": 8, "spins": "opposed", "J_meV": -12.5}, {"pair": "Mn–Mn", "distance_Å": 9.39, "neighbours": 8, "spins": "opposed", "J_meV": 2.6}, {"pair": "Mn–Mn", "distance_Å": 10.25, "neighbours": 4, "spins": "parallel", "J_meV": 2.0}, {"pair": "Mn–Mn", "distance_Å": 11.8, "neighbours": 2, "spins": "parallel", "J_meV": -3.9}]}, "ground_state": {"method": "r²SCAN", "program": "dft", "energy_above_hull_meV_per_atom": 121, "magnetic_order": "antiferromagnetic"}, "notes_on_the_results": {"notes": ["In this calculation it is a metal. The moment on Ge1 (0.21 μB) counts as induced, and not as a spin. Induced moments are by Hirshfeld's partitioning.", "All of one atom's couplings add up to: Mn +252 meV. In such a sum each counts as positive where it favours this order. The model fades them out between 12 and 24 Å, and each sum is of the faded ones, though the chief couplings are given whole. In the model, parallel spins lie 157 meV per spin above this order, with the structure held.", "In the model this order is stable against every small turn, so no spiral, canting or other order lies lower.", "The magnons are from linear spin-wave theory without anisotropy, and long waves travel at 75 km/s in the fastest direction. The long waves' speed in the slowest direction couldn't be settled. But the long waves depend too much on distant couplings for that to be given as a value. The higher magnons would be broadened by the electrons' spin flips.", "The response is on a k-mesh of 650 points, with a smearing of 0.1 eV.", "A metal's distant couplings converge slowly. In our test on 142 metals of up to 16 atoms, by the force theorem, a k-mesh 1.5 times as fine, with the couplings faded out by 36 Å, changed the mean-field temperature by a median 1%. It changed those stiffnesses and magnon speeds that we would give as values by a median 3%, and one in ten by over 14%, and it reversed the order's stability against small turns in 9 of the metals."]}, "run_times": {"this_property": ["r²SCAN single point (12 atoms, 80 k-points, spin-polarised, light settings): 12 s on 4 vCPUs (AMD EPYC).", "r²SCAN single point with exchange couplings (12 atoms, 650 k-points, spin-polarised): 11 min on 8 vCPUs (Intel Xeon).", "UppASD, classical Heisenberg Monte Carlo temperature scan with the model's ground state and spin waves (2 spins and 680 couplings per cell, supercells of some thousands of spins): 5.6 min on 2 vCPUs (AMD EPYC).", "Together these used 98 vCPU-minutes."]}}